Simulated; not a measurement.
{"formula": "Mg8NiPt2", "space_group": "C2/m", "property": "electric field gradients and quadrupole couplings", "method": {"name": "r²SCAN", "program": "our DFT code", "known_error": "These runs use's own PAW data, which differ from the ground state's."}, "notes": ["The gradients are for atoms at rest. Vzz is the tensor's principal value of largest size. A coupling is the size of eQVzz/h, for the isotope's tabulated quadrupole moment Q (Stone, IAEA, INDC(NDS)-0833, 2021). A site's number counts its element's sites in the structure's order.", "Spin–orbit coupling is left out, which can move the gradients at and beside Pt. In our tests it moved some heavy elements' by next to nothing, and Bi's in Bi₂Se₃ by over half.", "We haven't compared a gradient at Pt with measurement, so the known error doesn't cover it."], "caution": "Some of these results are doubtful; see the notes after them.", "values": {"sites": {"Mg1": {"Vzz_1e21_V_per_m2": 2.46, "asymmetry": 0.26, "isotope": "25Mg", "quadrupole_coupling_size_MHz": 11.8, "highest_NQR_line_MHz": 3.5}, "Mg2": {"Vzz_1e21_V_per_m2": -0.35, "asymmetry": 0.78, "isotope": "25Mg", "quadrupole_coupling_size_MHz": 1.7, "highest_NQR_line_MHz": 0.466}, "Mg3": {"Vzz_1e21_V_per_m2": -0.71, "asymmetry": 0.97, "isotope": "25Mg", "quadrupole_coupling_size_MHz": 3.42, "highest_NQR_line_MHz": 0.91}, "Mg4": {"Vzz_1e21_V_per_m2": 1.33, "asymmetry": 0.3, "isotope": "25Mg", "quadrupole_coupling_size_MHz": 6.42, "highest_NQR_line_MHz": 1.89}, "Ni": {"Vzz_1e21_V_per_m2": -1.48, "asymmetry": 0.22, "isotope": "61Ni", "quadrupole_coupling_size_MHz": 5.81, "highest_NQR_line_MHz": 2.93}, "Pt": {"Vzz_1e21_V_per_m2": 7.31, "asymmetry": 0.36, "Vzz_axis": "at 22° to its shortest bond (to Mg)"}}}, "structure": {"cell": {"a": 15.135, "b": 4.471, "c": 6.298, "beta": 110.92}, "sites": [["Mg", "4i", 0.1033, 0, 0.4381], ["Mg", "4i", 0.1622, 0, 0.9374], ["Mg", "4i", 0.3071, 0, 0.7262], ["Mg", "4i", 0.4779, 0, 0.2216], ["Ni", "2a", 0, 0, 0], ["Pt", "4i", 0.318, 0, 0.3138]], "relaxed_in": "r²SCAN", "starting_structure": "a calculated one from the Alexandria database"}, "ground_state": {"method": "r²SCAN", "program": "our DFT code", "energy_above_hull_meV_per_atom": 59, "magnetic_order": "none"}, "notes_on_the_results": {"notes": ["At Pt, a coarser mesh of k-points changes the gradient by 9%.", "By Löwdin's projections in our DFT code, Pt's d orbitals hold 9.53 electrons, and dxy + dx²−y² − (dxz + dyz)/2 − dz² is −0.01, with z along the axis of Vzz. These counts move charge from anions to cations, so they compare only between sites with like neighbours, and to about 0.03 electron. A positive imbalance makes Vzz more positive, but uneven p orbitals, which aren't counted, often outweigh it.", "The gradient at Pt is what is left of large parts that cancel.", "The gradient at Ni is less sure than the known error says. In our repeats of gradients over 0.3 × 10²¹ V/m² that passed our other checks, our DFT code's and VASP's sizes differed by over a quarter at 17 of 48 sites of Ni, against 4% of the sites of most other elements.", "At Mg1, Mg2, Mg3, Mg4 and Ni, a coarser mesh of k-points may change the gradient by up to a quarter, or by 0.04 × 10²¹ V/m² where it is small.", "Where the asymmetry is near 1, Vzz's sign and axis say little."]}, "run_times": {"this_property": ["Our DFT code, r²SCAN single point with electric field gradients (11 atoms, 960 k-points): 2.6 min on 4 vCPUs (Intel Xeon).", "Our DFT code, r²SCAN single point with electric field gradients on a coarser k-mesh as a check (11 atoms, 480 k-points): 60 s on 4 vCPUs (Intel Xeon).", "Our DFT code, r²SCAN single point (11 atoms, 480 k-points): 19 s on 16 vCPUs (AMD EPYC).", "Together these used 20 vCPU-minutes."]}}